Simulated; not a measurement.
{"series": "Wet etching by H₂O₂, as an oxidant, with 3 further water molecules: Si(GeH₃)–GeH₃, with OH or F on the centre", "what_changes": "the number of F groups on the centre", "about": "These values are gathered from the members' own records, and the series may have further members that aren't given here. A pair of members is compared in the methods that have both. The methods disagree on it if two put it in opposite orders, each by more than any stated margin, and it's otherwise too close to tell if one is within that margin. Signs are counted likewise. A percentage is null where the mean size is within the margin. Agreement between methods doesn't show that they're right.", "quantities": [{"quantity": "the free-energy barrier at 25 °C, in kJ/mol, as the largest rise from the separate reactants, their complex or an intermediate", "methods_and_checks": ["Each cluster is a free molecule, whose name gives the bond that breaks after a dash, or as atoms 1 and 2 of its SMILES, and one step's rate isn't a film's etch rate. The functionals' values are def2-TZVPD single points by PySCF 2.15.1, in SMD water unless another continuum is named, on B3LYP-D4's structures, which a learned potential proposed, and with B3LYP-D4's vibrations. Any CCSD(T) is Psi4 1.11's DLPNO, with MP2's correction to the basis limit and ωB97M-V's solvation. The separate reactants are the cluster alone, and the etchant with its waters, each at 1 mol/L but for water, which is pure. Every method's barrier is along the path whose top is the lowest found by ωB97M-V, though it may start from a minimum beside that path, and every method's highest free energy is on that same path, which needn't be the lowest by the other methods. These calculations missed their check against measurements. ωB97M-V's barriers are 13 kJ/mol (17%) off on average for molecules in water, and order 49 of 53 clearly different pairs rightly, but its differences are about as far off as the measured ones are large. Against films' etch rates it's 27 kJ/mol (30%) off for Si, Ge and their compounds, and 44 (54%) too low for metals' oxides. It orders only 24 of 35 clear pairs of films rightly, and wrongly makes nitride faster than silica in dilute HF, and Ge slower than Si in H₂O₂.", "In our oxidations by peroxides, ωB97M-V is on average 14 kJ/mol (about 12% of the barrier) above CCSD(T) at 100 highest saddles whose O–O is over 1.7 Å, by up to 49, but on average level with it at 292 shorter ones. So a barrier with a long O–O is probably too high, and its choice between two mechanisms with unlike O–O lengths is unreliable.", "The products' complex is the lowest oxidised form that was found, which may lie further steps beyond the last saddle."], "members": [{"member": "Si(GeH₃)(OH)₂–GeH₃", "note": "Oxidation in several steps.", "ωB97M-V": 99.2, "PBE0-D3(BJ)": 82.2, "r²SCAN-D4": 53.8, "LC-ωPBE-D3(BJ)": 121.7, "CCSD(T)": 97.4, "ωB97M-V in C-PCM": 99.9}, {"member": "Si(GeH₃)(OH)F–GeH₃", "note": "Oxidation in several steps.", "ωB97M-V": 83.9, "PBE0-D3(BJ)": 68.1, "r²SCAN-D4": 37.7, "LC-ωPBE-D3(BJ)": 104.2, "ωB97M-V in C-PCM": 84.0}, {"member": "Si(GeH₃)F₂–GeH₃", "note": "Oxidation in several steps.", "ωB97M-V": 76.2, "PBE0-D3(BJ)": 59.1, "r²SCAN-D4": 27.6, "LC-ωPBE-D3(BJ)": 92.7, "ωB97M-V in C-PCM": 85.8}], "agreement": {"margin": 4.0, "all methods": {"on_each_member's_sign": {"agree": 3, "disagree": 0}, "on_each_pair's_order": {"agree": 2, "disagree": 0, "too_close_to_tell": 1}}, "PBE0-D3(BJ) against ωB97M-V": {"on_each_member's_sign": {"agree": 3, "disagree": 0}, "on_each_pair's_order": {"agree": 3, "disagree": 0}, "mean_difference": -16.6, "mean_absolute_difference_as_percent_of_the_mean_size": 19.2, "mean_absolute_difference_in_changes_between_members_as_percent_of_their_mean_size": 5.7}, "r²SCAN-D4 against ωB97M-V": {"on_each_member's_sign": {"agree": 3, "disagree": 0}, "on_each_pair's_order": {"agree": 3, "disagree": 0}, "mean_difference": -46.7, "mean_absolute_difference_as_percent_of_the_mean_size": 54.1, "mean_absolute_difference_in_changes_between_members_as_percent_of_their_mean_size": 13.9}, "LC-ωPBE-D3(BJ) against ωB97M-V": {"on_each_member's_sign": {"agree": 3, "disagree": 0}, "on_each_pair's_order": {"agree": 3, "disagree": 0}, "mean_difference": 19.8, "mean_absolute_difference_as_percent_of_the_mean_size": 22.9, "mean_absolute_difference_in_changes_between_members_as_percent_of_their_mean_size": 26.1}, "ωB97M-V in C-PCM against ωB97M-V": {"on_each_member's_sign": {"agree": 3, "disagree": 0}, "on_each_pair's_order": {"agree": 2, "disagree": 0, "too_close_to_tell": 1}, "mean_difference": 3.47, "mean_absolute_difference_as_percent_of_the_mean_size": 4.0, "mean_absolute_difference_in_changes_between_members_as_percent_of_their_mean_size": 41.3}}}, {"quantity": "the path's highest free energy above the separate reactants at 25 °C, in kJ/mol", "methods_and_checks": ["Each cluster is a free molecule, whose name gives the bond that breaks after a dash, or as atoms 1 and 2 of its SMILES, and one step's rate isn't a film's etch rate. The functionals' values are def2-TZVPD single points by PySCF 2.15.1, in SMD water unless another continuum is named, on B3LYP-D4's structures, which a learned potential proposed, and with B3LYP-D4's vibrations. Any CCSD(T) is Psi4 1.11's DLPNO, with MP2's correction to the basis limit and ωB97M-V's solvation. The separate reactants are the cluster alone, and the etchant with its waters, each at 1 mol/L but for water, which is pure. Every method's barrier is along the path whose top is the lowest found by ωB97M-V, though it may start from a minimum beside that path, and every method's highest free energy is on that same path, which needn't be the lowest by the other methods. These calculations missed their check against measurements. ωB97M-V's barriers are 13 kJ/mol (17%) off on average for molecules in water, and order 49 of 53 clearly different pairs rightly, but its differences are about as far off as the measured ones are large. Against films' etch rates it's 27 kJ/mol (30%) off for Si, Ge and their compounds, and 44 (54%) too low for metals' oxides. It orders only 24 of 35 clear pairs of films rightly, and wrongly makes nitride faster than silica in dilute HF, and Ge slower than Si in H₂O₂.", "In our oxidations by peroxides, ωB97M-V is on average 14 kJ/mol (about 12% of the barrier) above CCSD(T) at 100 highest saddles whose O–O is over 1.7 Å, by up to 49, but on average level with it at 292 shorter ones. So a barrier with a long O–O is probably too high, and its choice between two mechanisms with unlike O–O lengths is unreliable.", "The products' complex is the lowest oxidised form that was found, which may lie further steps beyond the last saddle."], "members": [{"member": "Si(GeH₃)(OH)₂–GeH₃", "ωB97M-V": 99.2, "PBE0-D3(BJ)": 82.2, "r²SCAN-D4": 53.8, "LC-ωPBE-D3(BJ)": 121.7, "CCSD(T)": 97.4, "ωB97M-V in C-PCM": 99.9}, {"member": "Si(GeH₃)(OH)F–GeH₃", "ωB97M-V": 83.9, "PBE0-D3(BJ)": 68.1, "r²SCAN-D4": 37.7, "LC-ωPBE-D3(BJ)": 104.2, "ωB97M-V in C-PCM": 84.0}, {"member": "Si(GeH₃)F₂–GeH₃", "ωB97M-V": 76.2, "PBE0-D3(BJ)": 59.1, "r²SCAN-D4": 27.6, "LC-ωPBE-D3(BJ)": 92.7, "ωB97M-V in C-PCM": 85.8}], "agreement": {"margin": 4.0, "all methods": {"on_each_member's_sign": {"agree": 3, "disagree": 0}, "on_each_pair's_order": {"agree": 2, "disagree": 0, "too_close_to_tell": 1}}, "PBE0-D3(BJ) against ωB97M-V": {"on_each_member's_sign": {"agree": 3, "disagree": 0}, "on_each_pair's_order": {"agree": 3, "disagree": 0}, "mean_difference": -16.6, "mean_absolute_difference_as_percent_of_the_mean_size": 19.2, "mean_absolute_difference_in_changes_between_members_as_percent_of_their_mean_size": 5.7}, "r²SCAN-D4 against ωB97M-V": {"on_each_member's_sign": {"agree": 3, "disagree": 0}, "on_each_pair's_order": {"agree": 3, "disagree": 0}, "mean_difference": -46.7, "mean_absolute_difference_as_percent_of_the_mean_size": 54.1, "mean_absolute_difference_in_changes_between_members_as_percent_of_their_mean_size": 13.9}, "LC-ωPBE-D3(BJ) against ωB97M-V": {"on_each_member's_sign": {"agree": 3, "disagree": 0}, "on_each_pair's_order": {"agree": 3, "disagree": 0}, "mean_difference": 19.8, "mean_absolute_difference_as_percent_of_the_mean_size": 22.9, "mean_absolute_difference_in_changes_between_members_as_percent_of_their_mean_size": 26.1}, "ωB97M-V in C-PCM against ωB97M-V": {"on_each_member's_sign": {"agree": 3, "disagree": 0}, "on_each_pair's_order": {"agree": 2, "disagree": 0, "too_close_to_tell": 1}, "mean_difference": 3.47, "mean_absolute_difference_as_percent_of_the_mean_size": 4.0, "mean_absolute_difference_in_changes_between_members_as_percent_of_their_mean_size": 41.3}}}, {"quantity": "the free energy of the whole reaction with the neutral reagent, between separate molecules with no explicit water at 25 °C, in kJ/mol", "methods_and_checks": ["Each cluster is a free molecule, whose name gives the bond that breaks after a dash, or as atoms 1 and 2 of its SMILES, and one step's rate isn't a film's etch rate. The functionals' values are def2-TZVPD single points by PySCF 2.15.1, in SMD water unless another continuum is named, on B3LYP-D4's structures, which a learned potential proposed, and with B3LYP-D4's vibrations. Any CCSD(T) is Psi4 1.11's DLPNO, with MP2's correction to the basis limit and ωB97M-V's solvation. The separate reactants are the cluster alone, and the etchant with its waters, each at 1 mol/L but for water, which is pure.", "Against eight measured equilibria, ωB97M-V's net reactions are 28 kJ/mol (109%) too favourable for the four in which HF replaces a borate's OH, and 6 (47%) off on average for the rest."], "members": [{"member": "Si(GeH₃)(OH)₂–GeH₃", "ωB97M-V": -470.1, "PBE0-D3(BJ)": -449.2, "r²SCAN-D4": -461.9, "LC-ωPBE-D3(BJ)": -463.4, "CCSD(T)": -476.9, "ωB97M-V in C-PCM": -467.3}, {"member": "Si(GeH₃)(OH)F–GeH₃", "ωB97M-V": -474.9, "PBE0-D3(BJ)": -453.7, "r²SCAN-D4": -465.8, "LC-ωPBE-D3(BJ)": -468.8, "CCSD(T)": -482.1, "ωB97M-V in C-PCM": -471.9}, {"member": "Si(GeH₃)F₂–GeH₃", "ωB97M-V": -476.2, "PBE0-D3(BJ)": -454.5, "r²SCAN-D4": -466.4, "LC-ωPBE-D3(BJ)": -469.8, "CCSD(T)": -483.1, "ωB97M-V in C-PCM": -474.6}], "agreement": {"margin": 4.0, "all methods": {"on_each_member's_sign": {"agree": 3, "disagree": 0}, "on_each_pair's_order": {"agree": 1, "disagree": 0, "too_close_to_tell": 2}}, "PBE0-D3(BJ) against ωB97M-V": {"on_each_member's_sign": {"agree": 3, "disagree": 0}, "on_each_pair's_order": {"agree": 2, "disagree": 0, "too_close_to_tell": 1}, "mean_difference": 21.3, "mean_absolute_difference_as_percent_of_the_mean_size": 4.5, "mean_absolute_difference_in_changes_between_members_as_percent_of_their_mean_size": 13.1}, "r²SCAN-D4 against ωB97M-V": {"on_each_member's_sign": {"agree": 3, "disagree": 0}, "on_each_pair's_order": {"agree": 1, "disagree": 0, "too_close_to_tell": 2}, "mean_difference": 9.03, "mean_absolute_difference_as_percent_of_the_mean_size": 1.9, "mean_absolute_difference_in_changes_between_members_as_percent_of_their_mean_size": 26.2}, "LC-ωPBE-D3(BJ) against ωB97M-V": {"on_each_member's_sign": {"agree": 3, "disagree": 0}, "on_each_pair's_order": {"agree": 2, "disagree": 0, "too_close_to_tell": 1}, "mean_difference": 6.4, "mean_absolute_difference_as_percent_of_the_mean_size": 1.4, "mean_absolute_difference_in_changes_between_members_as_percent_of_their_mean_size": 9.8}, "CCSD(T) against ωB97M-V": {"on_each_member's_sign": {"agree": 3, "disagree": 0}, "on_each_pair's_order": {"agree": 2, "disagree": 0, "too_close_to_tell": 1}, "mean_difference": -6.97, "mean_absolute_difference_as_percent_of_the_mean_size": 1.5, "mean_absolute_difference_in_changes_between_members_as_percent_of_their_mean_size": 6.6}, "ωB97M-V in C-PCM against ωB97M-V": {"on_each_member's_sign": {"agree": 3, "disagree": 0}, "on_each_pair's_order": {"agree": 2, "disagree": 0, "too_close_to_tell": 1}, "mean_difference": 2.47, "mean_absolute_difference_as_percent_of_the_mean_size": 0.5, "mean_absolute_difference_in_changes_between_members_as_percent_of_their_mean_size": 23.0}}}]}